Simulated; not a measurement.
{"formula": "SrYGa3O7", "space_group": "Cmm2", "property": "lattice thermal conductivity", "of": {"temperature_K": 300}, "method": {"name": "harmonic phonons by finite displacements in r²SCAN", "program": "Our DFT code for the forces and phonopy 4.13 for the interpolation, with our own scripts for the force constants and sums", "known_error": "In our tests of r²SCAN, 11 of 136 crystals with a measured structure had an imaginary mode, and in 7 crystals whose lowest mode was at 20i to 73i cm⁻¹, VASP's lay within 9 cm⁻¹ of it."}, "notes": ["Wavevectors q are in the reciprocal axes of the conventional cell.", "The remaining notes are on the crystal's structure and ground state.", "The gap in r²SCAN is typically 20 to 30% too narrow, by our tests."], "caution": "Some of these results are doubtful; see the notes after them.", "structure": {"cell": {"a": 11.073, "b": 11.364, "c": 5.239}, "sites": [["Sr", "4e", 0, 0.1617, 0], ["Y", "4d", 0.341, 0, 0.0263], ["Ga", "4c", 0.25, 0.25, 0.4991], ["Ga", "4d", 0.1512, 0, 0.4743], ["Ga", "4e", 0, 0.3602, 0.5438], ["O", "2a", 0, 0, 0.3374], ["O", "2b", 0, 0.5, 0.7273], ["O", "4d", 0.1614, 0, 0.8153], ["O", "4e", 0, 0.3762, 0.2001], ["O", "8f", 0.1265, 0.2899, 0.7108], ["O", "8f", 0.2239, 0.1216, 0.2901]], "relaxed_in": "r²SCAN", "starting_structure": "a calculated one from the Materials Project"}, "values": {"conductivity_W_per_m_K": null}, "ground_state": {"method": "r²SCAN", "program": "our DFT code", "energy_above_hull_meV_per_atom": 30, "magnetic_order": "none"}, "notes_on_the_results": {"notes": ["No conductivity was calculated, since the Boltzmann equation needs every phonon to be real.", "There are imaginary modes at 4 of the 6 wavevectors that were calculated. The lowest calculated mode is 69i cm⁻¹ at q = (1, 0, 1/2). It has 68% of its kinetic energy on O, 16% on Y and 15% on Ga. O moves furthest. So the crystal would distort at 0 K, unless zero-point motion prevents it. Heat can make such a structure stable, which harmonic phonons can't show."]}, "run_times": {"this_property": ["Our DFT code, r²SCAN single point, 43 runs (24 atoms, 32 k-points): 41 to 56 s each on 4 vCPUs (Intel Xeon), summing to 34 min.", "Our DFT code, r²SCAN single point, 137 runs (48 atoms, 16 k-points): 13 to 55 s each on 16 vCPUs (Intel Xeon), summing to 58 min.", "Our DFT code, r²SCAN DFPT permittivity and Born charges with their ground state (24 atoms, 24 k-points, further k-points of its own for the field's response): 29 s on 16 vCPUs (Intel Xeon).", "phonopy, phonon spectrum and thermal properties from given force constants (24 atoms): 12 s on 4 vCPUs (Intel Xeon).", "phonopy, phonon density of states from given force constants (24 atoms): 4 s on 4 vCPUs (Intel Xeon).", "Together these used 18 vCPU-hours."]}}